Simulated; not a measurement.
{"reaction": "W(NtBu)2I2 → W(NtBu)2I + I", "what": "Loss of I from bis(tert-butylimido)diiodotungsten as a radical, in the gas", "ligands": {"NtBu": "tert-butylimido"}, "about": "Each species is calculated as one uncharged molecule in vacuum, in its lowest form found, whatever its form in a real solid, liquid or vapour. Molecules are chosen to fill series, and some have never been made.", "series": ["Loss of X from W(NtBu)2X2 as a radical, in the gas"], "method": {"program": "The DFT code, in Gaussian basis sets, with all electrons and scalar relativity (X2C).", "structures": "Shapes, conformers and spins were searched with the learned potential OrbMol-v2. The lowest few of each spin were then relaxed in PBE0-D3(BJ), which also gave the harmonic vibrations. That used x2c-TZVPPall on C and H, and the energies' basis on other atoms.", "energies": "Single points on those structures, each with a search for lower electronic states, in x2c-TZVPPall (quadruple zeta from K on) with added diffuse functions, and with no counterpoise correction. Open shells are unrestricted, and so is a singlet where that lowers it. Each species has the spin that is lowest in ωB97M-V, which is the main method. ωB97M(2) is a double hybrid. Its second-order term can fail badly for a partly filled d shell, above all in the first row.", "thermal_terms": "An ideal gas at 1 bar, of rigid rotors with PBE0-D3(BJ)'s unscaled harmonic vibrations. The entropy of modes under about 100 cm⁻¹ is damped by Grimme's formula. Only one conformer counts, so entropies and free energies of floppy molecules are rough. All the methods share these terms, and the spin–orbit shift.", "charges_and_bond_orders": "Intrinsic charges and spin populations come from the DFT code's own form of intrinsic atomic orbitals, and bond orders are Wiberg–Mayer indices in similar orbitals.", "spin_orbit_coupling": "Its shift is that of self-consistent two-component PBE0, in a triple-zeta basis with spin–orbit core potentials on heavy atoms. A light degenerate radical has its first-order lowering instead, and a free F, Cl or Br atom has its hydride's shift plus that lowering (an atom's from the DFT code's built-in PBE atom)."}, "check_against_measurements": "On 30 measured transition metals' bond enthalpies (nearly all to F, Cl or methyl, and none of them to Zr or Hf), ωB97M-V is off by a mean of 18 kJ/mol (4.8%), and passes the marks that were set beforehand. Its changes between like molecules are 23% off, and 47 of the 49 clear ones have the right sign. The other methods' mean errors are PBE0-D3(BJ) 3.7%, r²SCAN-D4 6.2%, ωB97M(2) 5.3%, CCSD(T) 3.8% on 25. CCSD(T)'s leaves out 1 case with a free Cu atom or opposed spins, withheld by a rule made after this check showed that such values can be far off.", "check_of_the_search": "Of 139 random reactions that were searched again, with 2.5 times the effort and other random starts, 0 of 263 species and 2 of 32 saddles came out over 4 kJ/mol lower. The largest fall in a barrier was 41 kJ/mol (13%). The reaction enthalpies moved by a mean of 0.1 kJ/mol (0.04%). That leaves out 1 whose repeat hadn't ended.", "products_less_reactants": {"enthalpy_at_298_K_kJ_per_mol": {"ωB97M-V": 294.5, "PBE0-D3(BJ)": 316.1, "r²SCAN-D4": 314.8, "ωB97M(2)": 326.8}, "agreement": "The 4 values agree on its sign. They span 32 kJ/mol, or 11% of ωB97M-V's.", "its_parts_kJ_per_mol": {"ωB97M-V electronic energy": 328.3, "spin–orbit shift": -31.4, "PBE0-D3(BJ) zero-point energy": -3.4, "heating to 298 K": 1.0}, "PBE0-D3(BJ)_entropy_at_298_K_J_per_mol_K": 154, "ωB97M-V_Gibbs_energy_at_1_bar_kJ_per_mol": {"298 K": 248, "500 K": 216, "700 K": 183}, "D3(BJ)_dispersion's_part_of_PBE0's_value_kJ_per_mol": 18.4}, "the_broken_bond_in_PBE0-D3(BJ)": {"ligand": "I", "distances_Å": {"W–I": 2.636}, "bond_order": 0.86, "relaxed_force_constant_N_per_m": 182, "ligand's_intrinsic_charge_e": -0.3, "ligand's_Bader_charge_e": -0.45, "electronic_energy_to_part_the_unrelaxed_fragments_kJ_per_mol": 368, "their_relaxation_afterwards_kJ_per_mol": {"the rest": -19, "the ligand": 0}}, "ceilings_on_the_rate": {"method": "A rough ceiling, as no path was searched: the equilibrium constant, times the rate at which the two products would rejoin if every collision of hard spheres 5 Å across did so, and at most kT/h. A barrier to rejoining, a change of spin or the need to line up makes the real rate lower, perhaps by powers of ten. It's the forward rate alone, in the high-pressure limit, so a small molecule at a reactor's pressure can be far slower, and a surface far faster. The rates aren't checked against measurements, and an error of 10 kJ/mol changes one 8-fold at 300 °C. The methods share their entropies, whose error can be tenfold too, and isn't in the spread.", "200 °C": {"log10_of_the_rate_per_s": {"ωB97M-V": -14.7, "PBE0-D3(BJ)": -17.1, "r²SCAN-D4": -17.0, "ωB97M(2)": -18.3}, "spread_across_methods_in_powers_of_ten": 3.6, "in_ωB97M-V": {"set_by": "the products' parting", "ΔH_kJ_per_mol": 294, "log10_of_the_prefactor_of_exp(−ΔH/RT)_per_s": 17.7}}, "300 °C": {"log10_of_the_rate_per_s": {"ωB97M-V": -9.1, "PBE0-D3(BJ)": -11.0, "r²SCAN-D4": -10.9, "ωB97M(2)": -12.0}, "spread_across_methods_in_powers_of_ten": 3.0, "in_ωB97M-V": {"set_by": "the products' parting", "ΔH_kJ_per_mol": 294, "log10_of_the_prefactor_of_exp(−ΔH/RT)_per_s": 17.7}}, "400 °C": {"log10_of_the_rate_per_s": {"ωB97M-V": -5.1, "PBE0-D3(BJ)": -6.7, "r²SCAN-D4": -6.6, "ωB97M(2)": -7.6}, "spread_across_methods_in_powers_of_ten": 2.5, "in_ωB97M-V": {"set_by": "the products' parting", "ΔH_kJ_per_mol": 293, "log10_of_the_prefactor_of_exp(−ΔH/RT)_per_s": 17.7}}}, "species": [{"species": "W(NtBu)2I2", "name": "bis(tert-butylimido)diiodotungsten", "formula": "C8H18I2N2W", "spin": "singlet", "starts_relaxed": {"by the learned potential": 32, "by DFT, until clearly higher": 2}, "in_PBE0-D3(BJ)": {"bonds_to_the_centre": [{"ligand": "NtBu", "count": 2, "distances_Å": {"W–N": 1.731}, "bond_order": 1.94, "relaxed_force_constant_N_per_m": 771, "ligand's_intrinsic_charge_e": -0.27}, {"ligand": "I", "count": 2, "distances_Å": {"W–I": 2.636}, "bond_order": 0.86, "relaxed_force_constant_N_per_m": 182, "ligand's_intrinsic_charge_e": -0.3}], "angles_degrees": {"I–W–I": [119], "I–W–N": [106, 107], "N–W–N": [111]}, "centre's_charge_e": {"intrinsic": 1.14, "Bader": 2.13}, "dipole_moment_D": 3.69, "highest_filled_level_eV": -6.94, "orbital_gap_eV": 4.58, "zero_point_energy_kJ_per_mol": 669.7, "entropy_at_298_K_J_per_mol_K": 600, "strongest_harmonic_infrared_bands_[cm⁻¹,km/mol]": [[1300, 292], [1355, 138], [3055, 117], [3138, 122], [3143, 91]], "atoms_Å": "W 0.000 0.000 0.000; C -0.026 3.969 0.816; C -0.787 3.029 -0.118; C -2.268 3.006 0.249; C -0.597 3.457 -1.571; N -0.235 1.715 0.042; H -0.413 4.986 0.725; H -0.134 3.645 1.852; H 1.035 3.975 0.567; H -2.819 2.339 -0.415; H -2.693 4.008 0.163; H -2.401 2.659 1.274; H 0.460 3.440 -1.838; H -1.131 2.784 -2.243; H -0.978 4.470 -1.716; C -2.487 -2.470 -2.029; C -2.554 -1.048 -1.475; C -3.700 -0.920 -0.474; C -2.716 -0.045 -2.614; N -1.324 -0.790 -0.786; H -3.409 -2.711 -2.562; H -2.353 -3.187 -1.219; H -1.649 -2.570 -2.720; H -4.650 -1.144 -0.962; H -3.744 0.092 -0.069; H -3.560 -1.615 0.355; H -1.872 -0.110 -3.302; H -2.767 0.973 -2.226; H -3.634 -0.250 -3.169; I 2.125 -0.441 -1.497; I -0.011 -0.828 2.503"}}, {"species": "W(NtBu)2I", "name": "bis(tert-butylimido)iodotungsten", "formula": "C8H18IN2W", "spin": "doublet", "⟨S²⟩_in_ωB97M-V": 0.762, "starts_relaxed": {"by the learned potential": 32, "by DFT, until clearly higher": 2}, "in_PBE0-D3(BJ)": {"bonds_to_the_centre": [{"ligand": "NtBu", "count": 2, "distances_Å": {"W–N": 1.739}, "bond_order": 1.95, "relaxed_force_constant_N_per_m": 759, "ligand's_intrinsic_charge_e": -0.33}, {"ligand": "I", "count": 1, "distances_Å": {"W–I": 2.658}, "bond_order": 0.79, "relaxed_force_constant_N_per_m": 162, "ligand's_intrinsic_charge_e": -0.41}], "angles_degrees": {"I–W–N": [121], "N–W–N": [113]}, "centre's_charge_e": {"intrinsic": 1.07, "Bader": 1.91}, "centre's_intrinsic_spin_population": 1.17, "dipole_moment_D": 3.1, "highest_filled_level_eV": -6.46, "orbital_gap_eV": 3.92, "zero_point_energy_kJ_per_mol": 666.3, "entropy_at_298_K_J_per_mol_K": 573, "strongest_harmonic_infrared_bands_[cm⁻¹,km/mol]": [[1298, 330], [1353, 132], [3052, 132], [3135, 132], [3140, 112]], "atoms_Å": "W 0.000 0.000 0.000; C 1.098 2.784 -2.285; C 1.833 1.460 -2.092; C 3.281 1.717 -1.677; C 1.790 0.636 -3.377; N 1.186 0.716 -1.052; H 1.100 3.361 -1.359; H 0.062 2.606 -2.576; H 1.582 3.376 -3.064; H 3.804 0.773 -1.517; H 3.806 2.280 -2.452; H 3.314 2.288 -0.749; H 0.758 0.440 -3.670; H 2.294 -0.321 -3.233; H 2.289 1.173 -4.186; C -3.118 1.936 -1.075; C -2.762 0.488 -1.409; C -3.917 -0.439 -1.032; C -2.439 0.353 -2.895; N -1.617 0.121 -0.631; H -3.330 2.040 -0.010; H -2.290 2.600 -1.328; H -4.000 2.246 -1.638; H -3.656 -1.477 -1.246; H -4.141 -0.353 0.032; H -4.812 -0.182 -1.601; H -1.619 1.018 -3.168; H -3.310 0.609 -3.500; H -2.143 -0.671 -3.127; I 0.431 -0.165 2.617"}}, {"species": "I", "name": "iodine atom", "formula": "I", "smiles": "[I]", "spin": "doublet", "⟨S²⟩_in_ωB97M-V": 0.753}], "run_times": ["search over shapes, conformers and spins, with the learned potential OrbMol-v2, 2 runs (30 to 31 atoms): 337 to 418 s each on 4 vCPUs (AMD EPYC).", "PBE0-D3(BJ) relaxations and vibrations, in the DFT code, 2 runs (30 to 31 atoms): 1,038 to 1,750 s each on 16 vCPUs (AMD EPYC, Intel Xeon).", "single points in four functionals, with PBE0's charges and bond orders, in the DFT code, 2 runs (30 to 31 atoms): 381 to 502 s each on 16 vCPUs (AMD EPYC).", "PBE0-D3(BJ) relaxations and vibrations, in the DFT code (1 atoms): 6 s on 4 vCPUs (AMD EPYC).", "single points in four functionals, with PBE0's charges and bond orders, in the DFT code (1 atoms): 7 s on 4 vCPUs (AMD EPYC).", "PBE0 single points without and with spin–orbit coupling, in the DFT code, 2 runs (30 to 31 atoms): 50 to 164 s each on 16 vCPUs (AMD EPYC).", "PBE0 single points without and with spin–orbit coupling, in the DFT code (1 atoms): 4 s on 4 vCPUs (AMD EPYC).", "PBE0-D3(BJ) single points of the two unrelaxed fragments, in the DFT code (30 atoms): 40 s on 16 vCPUs (AMD EPYC)."]}